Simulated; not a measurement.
{"formula": "Cu2Zn(SO3)2·2H2O", "space_group": "P2_1/c", "property": "spin–orbit splittings at the band edges", "method": {"name": "r²SCAN with spin–orbit coupling", "program": "dft", "known_error": "In our tests on 11 semiconductors with no atom heavier than tellurium, r²SCAN's split-off energies were typically 5% under the measured ones (in Carrier and Wei, arXiv:cond-mat/0403409), while its gaps are usually too narrow, and its spin splittings have had only one test against measurement (Sakano et al., arXiv:1205.3005)."}, "notes": ["The bands, and so the gap, were made self-consistent with spin–orbit coupling, with no atom moved.", "The crystal has an inversion, which with time reversal keeps every level twofold, so no band's spins are split.", "Coordinates of k are in the reciprocal axes of the conventional cell.", "The remaining notes are on the crystal's structure and ground state.", "r²SCAN binds monovalent Cu in oxides too weakly against divalent Cu and the metal, by about 0.1 eV for each Cu atom in our test against measurement. So it makes Cu₂O unstable against CuO and Cu, though the real one is stable.", "r²SCAN puts Cu's and Ag's filled d levels too high, so such a compound's gap is typically 0.8 to 1.5 eV too narrow, and can close."], "structure": {"cell": {"a": 5.607, "b": 7.781, "c": 9.621, "beta": 123.03}, "sites": [["Cu", "4e", 0.1924, 0.1202, 0.4521], ["Zn", "2a", 0, 0, 0], ["H", "4e", 0.504, 0.6109, 0.6253], ["H", "4e", 0.4757, 0.5873, 0.3545], ["S", "4e", 0.1274, 0.632, 0.8644], ["O", "4e", 0.0404, 0.242, 0.5851], ["O", "4e", 0.0491, 0.1424, 0.825], ["O", "4e", 0.3999, 0.731, 0.9244], ["O", "4e", 0.4302, 0.5147, 0.6551]], "relaxed_in": "r²SCAN", "starting_structure": "a measured one from the Crystallography Open Database"}, "values": {"r²SCAN_gap_without_the_coupling_eV": 4.05, "r²SCAN_gap_with_the_coupling_eV": 4.03, "valence_top_at": "near k = (0.5, 0, −0.33)", "conduction_bottom_at": "zone-boundary point k = (0, 0.5, 0.5)", "valence_spin_splitting_meV": 0, "valence_spin_splitting_coefficient_α_eV_Å": 0, "conduction_spin_splitting_meV": 0, "conduction_spin_splitting_coefficient_α_eV_Å": 0}, "ground_state": {"method": "r²SCAN", "program": "dft", "energy_above_hull_meV_per_atom": 89, "magnetic_order": "none"}, "notes_on_the_results": {"notes": ["Without the coupling, neither edge is a threefold level that lies clear of the other bands, so no split-off energy is given."]}, "run_times": {"this_property": ["r²SCAN+SOC single point with band energies (34 atoms, 24 k-points, with a search for the band edges over many further k-points): 24 s on 16 vCPUs (AMD EPYC)."]}}